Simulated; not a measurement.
{"formula": "BaMgTe2", "space_group": "Pnma", "property": "band gap", "method": {"name": "HSE06, without phonons or spin–orbit coupling, but for the values that name the coupling", "program": "dft", "known_error": "In our tests on 150 semiconductors to which it gave 1 to 4 eV, HSE06 missed the measured gap by 0.3 eV on average, and was up to about 1 eV too narrow in ionic ones."}, "notes": ["The change that spin–orbit coupling makes to the gap is from HSE06 made self-consistent with it.", "In our tests on 16 gaps under 4 eV, HSE06 with the coupling was 0.2 eV narrower than measured on average, and it can be 1 eV narrower in an ionic crystal."], "structure": {"cell": {"a": 8.009, "b": 4.632, "c": 14.987}, "sites": [["Ba", "4c", 0.1248, 0.25, 0.1408], ["Mg", "4c", 0.4112, 0.25, 0.8927], ["Te", "4c", 0.1259, 0.25, 0.7535], ["Te", "4c", 0.2201, 0.25, 0.4765]], "relaxed_in": "r²SCAN+rVV10", "starting_structure": "a calculated one from the Alexandria database"}, "values": {"band_gap_eV": 1.95, "gap_type": "direct", "valence_top_at": "Γ", "conduction_bottom_at": "Γ", "least_direct_gap_eV": 1.95, "band_gap_with_spin_orbit_eV": 1.81, "least_direct_gap_with_spin_orbit_eV": 1.81}, "ground_state": {"method": "r²SCAN+rVV10", "program": "dft", "energy_above_hull_meV_per_atom": 37, "band_gap_eV": 1.59, "band_gap_with_spin_orbit_eV": 1.47, "magnetic_order": "none"}, "run_times": {"this_property": ["HSE06 single point with band energies (16 atoms, 30 k-points, bands at 2 k-points): 23 s on 32 vCPUs (AMD EPYC).", "HSE06 single point (16 atoms, 6 k-points): 9 s on 16 vCPUs (AMD EPYC).", "HSE06+SOC single point (16 atoms, 6 k-points): 63 s on 16 vCPUs (Intel Xeon).", "Together these used 31 vCPU-minutes."]}}